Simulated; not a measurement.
{"formula": "La2Co2Sn", "space_group": "Cmmm", "property": "electric field gradients and quadrupole couplings", "method": {"name": "r²SCAN", "program": "dft", "known_error": "In our tests on 74 crystals, none a known magnet or with a U, 83 quadrupole couplings lay typically 10% from the measured ones, but small ones can be far off, and in four salts with nearly degenerate d orbitals Fe's Mössbauer splittings were mostly 1.6 to 3 times too large."}, "notes": ["The gradients are for atoms at rest. Vzz is the tensor's principal value of largest size. A coupling is the size of eQVzz/h, for the isotope's tabulated quadrupole moment Q (Stone, IAEA, INDC(NDS)-0833, 2021).", "Spin–orbit coupling is left out, which can move the gradients at and beside Sn. In our tests it moved some heavy elements' by next to nothing, and Bi's in Bi₂Se₃ by over half.", "The gradients are those of the magnetic state, whose order, uneven filling of the orbitals or slight distortion can give a site a gradient or an asymmetry that the structure's symmetry forbids. Where it makes a site's atoms differ, the largest is given. An NQR line leaves out the hyperfine field of that order, which would split it.", "The remaining notes are on the crystal's structure and ground state.", "r²SCAN puts the magnetic metals Cr, Fe and Co too low in energy beside many of their compounds, so one that has been made can seem unstable, most of all where that element is among its competing phases.", "r²SCAN can give a metal moments that are too large, or that the real one lacks, and can choose the wrong order."], "caution": "Some of these results are doubtful; see the notes after them.", "values": {"sites": {"La": {"Vzz_1e21_V_per_m2": -7.9, "asymmetry": 0.2, "isotope": "139La", "quadrupole_coupling_size_MHz": 39.3, "highest_NQR_line_MHz": 8.39}, "Co": {"Vzz_1e21_V_per_m2": -3.41, "asymmetry": 0.17, "Vzz_axis": "along b", "isotope": "59Co", "quadrupole_coupling_size_MHz": 34.6, "highest_NQR_line_MHz": 7.4}, "Sn": {"Vzz_1e21_V_per_m2": 10.3, "asymmetry": 0.35}}}, "structure": {"cell": {"a": 3.92, "b": 14.19, "c": 4.271}, "sites": [["La", "4i", 0, 0.1313, 0], ["Co", "4j", 0, 0.2897, 0.5], ["Sn", "2c", 0.5, 0, 0.5]], "relaxed_in": "r²SCAN", "starting_structure": "a calculated one from the Alexandria database"}, "ground_state": {"method": "r²SCAN", "program": "dft", "energy_above_hull_meV_per_atom": 135, "magnetic_order": "antiferromagnetic"}, "notes_on_the_results": {"notes": ["By Löwdin's projections, Co's d orbitals hold 7.80 electrons, and dxy + dx²−y² − (dxz + dyz)/2 − dz² is −0.05, with z along the axis of Vzz. These counts move charge from anions to cations, so they compare only between sites with like neighbours, and to about 0.03 electron. A positive imbalance makes Vzz more positive, but uneven p orbitals, which aren't counted, often outweigh it.", "At La and Sn, a coarser mesh of k-points may change the gradient by up to a quarter, or by 0.04 × 10²¹ V/m² where it is small."]}, "run_times": {"this_property": ["r²SCAN single point with electric field gradients, 2 runs (10 atoms, spin-polarised): 86 s (1,800 k-points) and 92 s (864 k-points) on 16 vCPUs.", "r²SCAN single point (10 atoms, 432 k-points, spin-polarised): 41 s on 16 vCPUs (Intel Xeon).", "Together these used 58 vCPU-minutes."]}}